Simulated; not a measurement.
{"formula": "Bi2Mo3O12", "space_group": "P2_1/c", "property": "relaxed structure and ground state", "method": {"name": "HSE06", "program": "VASP 6.6.1", "in_general": "The crystal is relaxed with density functional theory in VASP, a plane-wave PAW code, using HSE06, a hybrid functional with a quarter of exact exchange at short range, with spin. DFT starts from a learned potential's guess (PET-MAD or PET-OMat) where that lies near the starting structure, and from the starting structure too where the guess goes far. A few collinear magnetic orders are tried wherever a moment survives, and the relaxation keeps the starting symmetry unless such an order lowers it. All this is at 0 K, for perfectly ordered crystals, without zero-point energy, spin–orbit coupling, a Hubbard U or long-range dispersion forces. VASP gives the energies, forces and stresses, and our own optimiser moves the atoms and the cell, with the stress corrected for the finite cutoff."}, "caution": "Some of these results are doubtful; see the notes after them.", "values": {"volume_Å3_per_atom": 14.55, "density_g_per_cm3": 6.03, "formation_energy_eV_per_atom": -1.725, "magnetic_order": "none"}, "structure": {"cell": {"a": 7.739, "b": 11.606, "c": 12.052, "beta": 113.94}, "sites": [["Bi", "4e", 0.0872, 0.131, 0.4112], ["Bi", "4e", 0.2559, 0.6354, 0.7499], ["Mo", "4e", 0.0351, 0.6117, 0.4183], ["Mo", "4e", 0.2679, 0.1368, 0.8058], ["Mo", "4e", 0.4256, 0.6492, 0.1119], ["O", "4e", 0.0473, 0.2095, 0.8049], ["O", "4e", 0.0609, 0.0553, 0.2391], ["O", "4e", 0.1295, 0.2079, 0.0775], ["O", "4e", 0.1279, 0.55, 0.5772], ["O", "4e", 0.166, 0.0664, 0.669], ["O", "4e", 0.2201, 0.6949, 0.1505], ["O", "4e", 0.2217, 0.6969, 0.4299], ["O", "4e", 0.3015, 0.5684, 0.9829], ["O", "4e", 0.3089, 0.0352, 0.9126], ["O", "4e", 0.3699, 0.205, 0.4197], ["O", "4e", 0.4628, 0.0486, 0.2809], ["O", "4e", 0.4969, 0.187, 0.8013]], "relaxed_in": "HSE06", "starting_structure": "a calculated one from the Materials Project", "before_relaxation": {"space_group": "P2_1/c", "cell": {"a": 7.695, "b": 11.408, "c": 11.848, "beta": 114.31}, "sites": [["Bi", "4e", 0.093, 0.1293, 0.4224], ["Bi", "4e", 0.2611, 0.6328, 0.7582], ["Mo", "4e", 0.0477, 0.6154, 0.4189], ["Mo", "4e", 0.2594, 0.1318, 0.7952], ["Mo", "4e", 0.4239, 0.6484, 0.1069], ["O", "4e", 0.0471, 0.2075, 0.8012], ["O", "4e", 0.059, 0.0517, 0.2384], ["O", "4e", 0.1244, 0.2119, 0.0769], ["O", "4e", 0.1421, 0.5485, 0.5752], ["O", "4e", 0.1526, 0.0575, 0.6535], ["O", "4e", 0.22, 0.6961, 0.1464], ["O", "4e", 0.2328, 0.7074, 0.4279], ["O", "4e", 0.297, 0.5578, 0.9777], ["O", "4e", 0.3105, 0.0272, 0.9056], ["O", "4e", 0.3785, 0.2068, 0.4307], ["O", "4e", 0.4579, 0.0479, 0.2802], ["O", "4e", 0.4831, 0.1889, 0.7897]]}}, "notes_on_the_results": {"notes": ["Relaxed Bi₂Mo₃O₁₂: space group P2_1/c, 68 atoms in the primitive cell, 14.55 Å³ per atom, 6.03 g/cm³", "Neighbours: Bi1 has 8 O (4 at 2.19 to 2.31 and 4 at 2.66 to 3.01 Å). Bi2 has 8 O at 2.15 to 3.01 Å. Mo1, Mo2 and Mo3 have 5 O (4 at 1.68 to 1.90 and 1 at 2.14 to 2.28 Å) [distorted MoO₅ square pyramid; more O from 2.74 Å]. O1 and O6 have 1 Mo at 1.90 Å and 2 Bi at 2.20 to 2.33 Å. O2 has 1 Mo at 1.85 Å and 2 Bi at 2.19 and 2.65 Å. O3 and O11 have 1 Mo at 1.69 to 1.71 Å and 1 Bi at 2.60 to 2.66 Å (Mo–O–Bi 128 to 140°). O4, O10 and O12 have 2 Mo (1 at 1.89 and 1 at 2.14 to 2.28 Å) and 1 Bi at 2.15 to 2.31 Å. O5 and O8 have 1 Mo at 1.72 to 1.73 Å and 2 Bi at 2.77 to 3.01 Å. O7 has 1 Mo at 1.71 Å and 1 Bi at 3.01 Å (Mo–O–Bi 129°). O9 has 1 Mo at 1.68 Å. The shortest Mo–Mo distance is 3.30 Å, Bi–Mo 3.50 Å and Bi–Bi 3.74 Å.", "DFT ends in this structure from the starting structure. From a learned potential's guess it ends in another form, which isn't clearly lower. The other start was tried in r²SCAN alone.", "Formation energy: −1.725 eV per atom, from rhombohedral Bi (space group R-3m), bcc Mo (space group Im-3m) and O₂ molecules.", "Magnetism: no moments.", "r²SCAN had relaxed the crystal to 14.12 Å³ per atom.", "Band gap (HSE06): no result, since the search for the band edges couldn't be completed."]}, "run_times": {"this_calculation": ["The learned potential PET-MAD, first guess at the structure, which DFT may not use (68 atoms): 33 s on 4 vCPUs (AMD EPYC).", "VASP, r²SCAN single point, 6 runs (68 atoms): from 9.5 min (2 k-points) to 49 min (24 k-points) on 16 vCPUs (AMD EPYC), summing to 3.3 h.", "The learned potential PET-OMat, finite-difference Hessian to precondition DFT's relaxation, 4 runs (68 atoms): 22 to 26 s each on 4 vCPUs (AMD EPYC), summing to 97 s.", "VASP, r²SCAN relaxation, 3 runs (68 atoms, 4 steps): from 33 min (6 k-points) to 36 min (4 k-points) on 16 vCPUs (AMD EPYC), summing to 1.7 h.", "VASP, HSE06 relaxation (68 atoms, 2 k-points, 9 steps): 7.1 h on 32 vCPUs (AMD EPYC).", "VASP, r²SCAN single point with band energies (68 atoms, 12 k-points, bands at 136 k-points): 5.4 h on 16 vCPUs (AMD EPYC).", "Together these used 395 vCPU-hours."]}}